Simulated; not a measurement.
{"formula": "TlCuTeSe3", "space_group": "Cmcm", "property": "plasma frequency and Fermi velocity", "method": {"name": "r²SCAN+rVV10", "program": "The DFT code and BoltzTraP2 26.3.1", "known_error": "In our tests on 28 metals, its plasma frequencies missed the measured ones by 13% in the median and were mostly too high, most of all in the magnets Fe and FeSn, at 1.7 and 2.6 times the measured."}, "notes": ["BoltzTraP2 interpolated the bands from 2208 irreducible k-points. The sums over the Fermi surface are at 300 K, without spin–orbit coupling. The plasma frequency is Drude's, unscreened. All electrons are taken to have one mean free path λ, which isn't calculated. Correlations that make electrons heavier are left out."], "structure": {"cell": {"a": 4.024, "b": 13.055, "c": 11.18}, "sites": [["Tl", "4c", 0, 0.271, 0.25], ["Cu", "4c", 0, 0.582, 0.25], ["Te", "4a", 0, 0, 0], ["Se", "4c", 0, 0.9681, 0.25], ["Se", "8f", 0, 0.3556, 0.5459]], "relaxed_in": "r²SCAN+rVV10", "starting_structure": "a calculated one from the Alexandria database"}, "values": {"plasma_frequency_eV": 3.28, "rms_fermi_velocity_1e5_m_per_s": 5.68, "resistivity_times_mean_free_path_1e-16_ohm_m2": 30.5, "lowest_plasma_frequency_eV": 1.56, "highest_plasma_frequency_eV": 5.13, "resistivity_times_mean_free_path_along_best_axis_1e-16_ohm_m2": 15.2, "resistivity_times_mean_free_path_along_worst_axis_1e-16_ohm_m2": 75.9}, "ground_state": {"method": "r²SCAN+rVV10", "program": "dft", "energy_above_hull_meV_per_atom": 24, "magnetic_order": "none"}, "notes_on_the_results": {"notes": ["The plasma frequency is 5.13 eV along c, 1.91 along a and 1.56 along b, with a root mean square of 3.28. On their own k-mesh, these sums have 0.31 states per eV and atom at the Fermi level.", "The resistivity times λ is 15.2 × 10⁻¹⁶ Ω m² along c, 51.4 along a and 75.9 along b, with a harmonic mean of 30.5."]}, "run_times": {"this_property": ["r²SCAN+rVV10 single point with band energies, 10 runs (12 atoms, 180 k-points): from 8 s (bands at 66 k-points) to 90 s (bands at 1,104 k-points) on 16 vCPUs, summing to 7.0 min.", "BoltzTraP2, band interpolation and Boltzmann transport, 5 runs (12 atoms, 6 bands): from 3 s (66 irreducible k-points) to 30 s (2,208 irreducible k-points) on 4 vCPUs (AMD EPYC), summing to 46 s.", "Together these used 1.9 vCPU-hours."]}}